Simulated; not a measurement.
{"title": "Mg dissolved in Mo₃Al", "series": ["Guests in Mo₃Al, on the Al site", "Guests in Mo₃Al, on the Mo site", "Mg in intermetallic compounds, on a host atom's site"], "method": "Plane-wave PAW DFT in our DFT code, in a neutral periodic cell of the ideal crystal, of fixed size, at 0 K, with no zero-point energy or spin–orbit coupling. The learned potential PET-MAD-S 1.6 proposed starting structures, and gives none of the values. r²SCAN relaxed them with quicker settings: a 2×2×2 k-mesh, a smearing of 0.2 eV, coarser grids, larger cores for a host's late metals, and plane waves that fade out around 390 eV. r²SCAN's energies are single points at those structures, on a 5×5×5 mesh (interpolated from a coarser one) with that cutoff at 450 eV and a search for lower electronic and magnetic states, and are extrapolated from a smearing of 0.1 eV to none. PBEsol, RPBE and optB86b-vdW gave single points on the coarse mesh, with spin only where r²SCAN has moments and with those structures stretched to each one's own lattice, and take r²SCAN's correction for the mesh.", "definitions": "A solution energy is that of putting one guest atom in the crystal, and is positive where that costs energy. The guest comes from hexagonal close-packed Mg. A removed host atom goes to a reservoir at either of two limits. Each is where the host meets that pure element (body-centred cubic Mo; face-centred cubic Al) or, if that comes first, where the other element's vacancies cost nothing. Each method has its own limits, which are named as in r²SCAN. These are outer bounds, which ignore antisites, the host's other compounds and any that the guest would form. A relaxation volume is by how much the defect would swell a free crystal, from the cell's pressure. The strain energy is roughly what that swelling would take off the solution energy, and hasn't been taken off. A route's highest saddle includes the making of any vacancy, and so is its activation energy in equilibrium, along its easiest direction. Routes and sites that aren't listed aren't compared, and may be lower.", "known_errors": "These solution energies haven't been checked against measurements. In compounds, activation energies were on average 51% off the measured ones, and 9 of 10 were too high. That misses our mark for the values. In tests, a final mesh 1.6 times as dense moved 9 solution energies by 0.03 eV on average (0.9% of their size, and 0.06 eV at most). Cells of twice the size moved 15 solution energies by 0.05 eV on average (1.4% of their size, and 0.19 eV at most). VASP in our DFT code's place moved 9 solution energies by 0.01 eV on average (0.3% of their size, and 0.03 eV at most).", "doubts": ["Some of these results are doubtful; see the notes after them."], "host": {"name": "Mo₃Al", "structure": "Cr₃Si type (A15)", "space_group": "Pm-3n (223)", "r²SCAN lattice constants, Å": [4.947, 4.947, 4.947], "r²SCAN bulk modulus, GPa": 235, "supercell": "128 sites, at least 13.99 Å from their images", "formation energy, eV per atom": {"r²SCAN": -0.26, "PBEsol": -0.24, "RPBE": -0.23, "optB86b-vdW": -0.23}, "r²SCAN mean Bader charges, e": {"Mo": -0.39, "Al": 1.18}, "r²SCAN chemical potentials, in eV from the pure elements'": {"Mo-rich": {"Mo": 0.0, "Al": -1.03}, "Al-rich": {"Mo": -0.34, "Al": 0.0}}}, "sites": {"on the Mo site": {"solution energy, eV": {"against pure Mo": {"r²SCAN": 1.85, "PBEsol": 1.9, "RPBE": 1.77, "optB86b-vdW": 1.81}, "Mo-rich": {"r²SCAN": 1.85, "PBEsol": 1.9, "RPBE": 1.77, "optB86b-vdW": 1.81}, "Al-rich": {"r²SCAN": 1.51, "PBEsol": 1.58, "RPBE": 1.46, "optB86b-vdW": 1.5}}, "agreement": "r²SCAN, PBEsol, RPBE and optB86b-vdW put its value against pure Mo from 1.77 to 1.90 eV, a spread of 7% of r²SCAN's value.", "in r²SCAN": {"guest's nearest atoms' distances, Å": {"Mo": [2.56, 2.56, 3.05, 3.05, 3.05, 3.05, 3.05, 3.05, 3.05, 3.05], "Al": [2.75, 2.75, 2.76, 2.76]}, "guest's Bader charge, e": 1.57, "guest's Bader volume, Å³": 5.0, "guest's moment, μB": 0.0, "relaxation volume, Å³": 3.3, "those distances in the perfect crystal, Å": {"Mo": [2.47, 2.47, 3.03, 3.03, 3.03, 3.03, 3.03, 3.03, 3.03, 3.03], "Al": [2.77, 2.77, 2.77, 2.77]}, "guest's distance from the site, Å": 0.0, "largest move of a host atom, Å": 0.09, "strain energy of the fixed cell, eV": 0.0, "atoms around the guest (x y z from it, Å)": "Mo 2.56 0.00 0.00; Mo -2.56 0.00 0.00; Al -1.24 0.00 -2.46; Al 1.24 2.46 0.00; Al -1.24 0.00 2.47; Al 1.24 -2.47 0.00; Mo 1.26 1.24 -2.49; Mo -1.26 2.49 -1.24; Mo 1.26 -1.24 -2.49; Mo -1.26 2.49 1.24; Mo -1.27 -2.49 1.24; Mo 1.27 -1.24 2.49; Mo -1.26 -2.49 -1.24; Mo 1.26 1.24 2.49"}}, "on the Al site": {"solution energy, eV": {"against pure Al": {"r²SCAN": 1.94, "PBEsol": 1.87, "RPBE": 1.83, "optB86b-vdW": 1.78}, "Mo-rich": {"r²SCAN": 0.91, "PBEsol": 0.91, "RPBE": 0.9, "optB86b-vdW": 0.87}, "Al-rich": {"r²SCAN": 1.94, "PBEsol": 1.87, "RPBE": 1.83, "optB86b-vdW": 1.78}}, "agreement": "r²SCAN, PBEsol, RPBE and optB86b-vdW put its value against pure Al from 1.78 to 1.94 eV, a spread of 8% of r²SCAN's value.", "in r²SCAN": {"guest's nearest atoms' distances, Å": {"Mo": [2.79, 2.79, 2.79, 2.79, 2.79, 2.79, 2.79, 2.79, 2.79, 2.79, 2.79, 2.79]}, "guest's Bader charge, e": 1.54, "guest's Bader volume, Å³": 4.8, "guest's moment, μB": 0.0, "relaxation volume, Å³": 2.1, "those distances in the perfect crystal, Å": {"Mo": [2.77, 2.77, 2.77, 2.77, 2.77, 2.77, 2.77, 2.77, 2.77, 2.77, 2.77, 2.77]}, "guest's distance from the site, Å": 0.0, "largest move of a host atom, Å": 0.02, "strain energy of the fixed cell, eV": 0.0, "atoms around the guest (x y z from it, Å)": "Mo 1.24 0.00 -2.49; Mo 2.49 1.24 0.00; Mo 0.00 -2.49 1.24; Mo 0.00 2.50 -1.24; Mo -1.24 0.00 2.49; Mo 2.50 -1.24 0.00; Mo -2.50 -1.24 0.00; Mo 1.24 0.00 2.50; Mo 0.00 -2.50 -1.24; Mo -2.50 1.24 0.00; Mo 0.00 2.50 1.24; Mo -1.24 0.00 -2.50"}}}, "compared": {"Mo-rich": {"lowest of these sites": {"r²SCAN": "Al site", "PBEsol": "Al site", "RPBE": "Al site", "optB86b-vdW": "Al site"}, "each route's highest saddle over the guest on its lowest site, eV": {"by Mo vacancies": {"r²SCAN": 7.09, "PBEsol": 7.07, "RPBE": 6.49, "optB86b-vdW": 6.76}}}, "Al-rich": {"lowest of these sites": {"r²SCAN": "Mo site", "PBEsol": "Mo site", "RPBE": "Mo site", "optB86b-vdW": "Mo site"}, "each route's highest saddle over the guest on its lowest site, eV": {"by Mo vacancies": {"r²SCAN": 5.81, "PBEsol": 5.77, "RPBE": 5.31, "optB86b-vdW": 5.53}}}}, "notes_on_the_results": {"doubts": ["The route by Mo vacancies has doubts, which its own record lists."]}, "run_times": ["r²SCAN relaxation of the perfect supercell, in our DFT code (128 atoms): 73 s on 16 vCPUs (AMD EPYC).", "r²SCAN single points at the full cutoff, on the fine mesh with a search for lower electronic states, and on the coarse mesh, in our DFT code, 3 runs (128 atoms): 38 to 50 s each on one H100.", "single points in PBEsol, RPBE, optB86b-vdW, in our DFT code, 3 runs (128 atoms): 12 to 15 s each on one H100.", "relaxations of a reference crystal or molecule in each functional, in our DFT code, 8 runs (1 to 8 atoms): 5 to 21 s each on 8 vCPUs (AMD EPYC).", "a search for single sites' forms with the learned potential PET-MAD-S 1.6, which only proposes structures, 2 runs (128 atoms): 73 to 75 s each on 4 vCPUs (AMD EPYC).", "r²SCAN relaxations of one site, in our DFT code, 2 runs (128 atoms): 197 to 227 s each on 8 vCPUs (AMD EPYC 9755, Intel Xeon 6975P-C)."]}